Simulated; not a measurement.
{"formula": "La2PtSi2", "space_group": "C2/m", "property": "magnetic ground state among collinear orders", "method": {"name": "r²SCAN", "program": "dft", "known_error": "On metals with no moment on V to Ni or in an f shell in our tests, it told rightly whether a magnet has a net moment or is an antiferromagnet in 4 of 7, gave moments to 7 of 18 that have no magnetic order, and made weak magnets' moments several times too large. Its competing phases and elements may have used any of our builds. Put on one zero, their energies agreed within 0.13 meV per atom in nine of ten, but about one magnetic run in fifty ended in another state."}, "notes": ["The moments are spins alone, and a site's is that within a sphere whose radius is about 0.4 of its atom's shortest bond.", "A label such as La2 counts that element's sites, in the structure's order.", "The values with spin–orbit coupling rest on a further run, with no atom moved and the spins started along c. All the others leave it out.", "The polarisation is averaged over about 0.1 eV."], "caution": "Some of these results are doubtful; see the notes after them.", "structure": {"cell": {"a": 11.386, "b": 4.357, "c": 10.579, "beta": 117.52}, "sites": [["La", "4i", 0.0041, 0, 0.337], ["La", "4i", 0.1923, 0, 0.1053], ["Pt", "4i", 0.2824, 0, 0.6634], ["Si", "4i", 0.3164, 0, 0.4403], ["Si", "4i", 0.4973, 0, 0.1153]], "relaxed_in": "r²SCAN", "starting_structure": "a calculated one from the Alexandria database"}, "values": {"magnetic_order": "ferromagnetic", "kind_of_order_is_decided_in_this_method": false, "net_moment_μB_per_formula_unit": 0.27, "magnetisation_T": 0.027, "site_moments_μB": {"La2": 0.08}, "spin_polarisation_at_fermi_level_percent": 48, "with_spin_orbit": {"net_spin_moment_μB_per_formula_unit": 0.29}, "without_it_on_the_same_k_points": {"net_spin_moment_μB_per_formula_unit": 0.3}, "list_of_orders": [{"order": "parallel spins", "energy_meV_per_magnetic_atom": 0}, {"order": "no moments", "energy_meV_per_magnetic_atom": 6.6}]}, "ground_state": {"method": "r²SCAN", "program": "dft", "energy_above_hull_meV_per_atom": 70}, "notes_on_the_results": {"notes": ["By their coarse meshes of k-points, the list's energies can be several meV off.", "Another structure of this formula, one from Alexandria in space group C2/m too but with its atoms arranged differently, lies 54 meV per atom below the crystal.", "The magnetic order is undecided, since the lowest states are too close to rank with confidence. The values are for one of them. DFT often gives a metal weak moments that the real one lacks, so this one's may not be real.", "No state is clearly lower than this one, of those found from seven collinear starts. The list's distances and energies, per magnetic atom, are from rougher runs with fewer k-points, on the structure relaxed from parallel spins. With the two compared states relaxed and with the full k-points, the best other state lies 3.4 meV per magnetic atom higher. One rougher run, whose opposed spins are slight within the atomic spheres, ended 1.5 meV per magnetic atom below parallel spins, and isn't counted among the other states. The atoms that count as magnetic here are half of the La."]}}